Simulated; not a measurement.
{"formula": "Ti2TaS6", "space_group": "C2/m", "property": "relaxed structure and formation energy", "method": {"name": "r²SCAN+rVV10", "program": "dft", "known_error": "On layered crystals in our tests, it missed measured formation enthalpies by 0.08 eV per atom and volumes by 1.9% on average. Its competing phases and elements may have used any of our builds. Put on one zero, their energies agreed within 0.13 meV per atom in nine of ten, but about one magnetic run in fifty ended in another state."}, "notes": ["A learned potential took the relaxation's first steps, and DFT finished it. No distortion of lower symmetry was looked for, except any that an order of spins or orbitals brings, so the crystal may be unstable against one.", "The values with spin–orbit coupling rest on a further run, with no atom moved. All the others leave it out.", "The hull is built from a list of measured and predicted phases of these elements, in the same method. Most of those were relaxed by a learned potential and then loosely by DFT, which in a few left the potential's cell as it was.", "In our tests the cohesive energies of 22 transition metals missed by 0.4 eV per atom on average, and a compound carries its elements' errors in proportion.", "The states at the Fermi level are averaged over about 0.1 eV.", "A label such as S1 counts that element's sites, in the structure's order.", "The formation energy is relative to ω-Ti (lower in r²SCAN+rVV10 than its usual form), bcc Ta and orthorhombic S₈."], "structure": {"cell": {"a": 15.351, "b": 3.393, "c": 7.182, "beta": 107.19}, "sites": [["Ti", "4i", 0.3309, 0, 0.6637], ["Ta", "2a", 0, 0, 0], ["S", "4i", 0.1663, 0, 0.0902], ["S", "4i", 0.1677, 0, 0.5747], ["S", "4i", 0.499, 0, 0.7521]], "relaxed_in": "r²SCAN+rVV10", "before_relaxation": {"source": "a calculated one from the Alexandria database", "space_group": "C2/m", "cell": {"a": 16.438, "b": 3.4, "c": 7.8, "beta": 113.07}, "sites": [["Ti", "4i", 0.3303, 0, 0.6632], ["Ta", "2a", 0, 0, 0], ["S", "4i", 0.1619, 0, 0.1045], ["S", "4i", 0.1722, 0, 0.5608], ["S", "4i", 0.4942, 0, 0.7664]]}}, "values": {"formation_energy_eV_per_atom": -1.411, "energy_above_hull_meV_per_atom": 10, "cohesive_energy_eV_per_atom": 5.48, "band_gap_eV": 0.0, "states_at_fermi_level_per_eV_per_atom": 0.36, "unenhanced_sommerfeld_coefficient_mJ_per_K2_per_mol_of_atoms": 0.84, "density_g_per_cm3": 4.36, "volume_Å3_per_atom": 19.85, "magnetic_order": "none", "formation_energy_with_spin_orbit_eV_per_atom": -1.409, "band_gap_with_spin_orbit_eV": 0.0, "states_at_fermi_level_with_spin_orbit_per_eV_per_atom": 0.36, "dimensions_of_bonding": 2, "is_polar": false, "nearest_neighbours_Å": {"Ti–S": 2.39, "Ta–S": 2.44}, "neighbours": {"Ti": "6 S at 2.39 to 2.47 Å [TiS₆ octahedron]", "Ta": "6 S (2 at 2.44 and 4 at 2.46 Å) [TaS₆ octahedron]", "S1": "2 Ti at 2.44 Å and 1 Ta at 2.44 Å", "S2": "3 Ti (1 at 2.39 and 2 at 2.41 Å)", "S3": "2 Ta at 2.46 Å and 1 Ti at 2.47 Å"}, "shortest_distances_of_other_pairs_Å": {"Ti–Ti": 3.33, "Ta–Ta": 3.39, "Ti–Ta": 3.43}, "lowest_mixture_of_other_formulas": [{"formula": "TiTaS4", "space_group": "C2/m", "share_of_atoms": 0.667, "formation_energy_eV_per_atom": -1.367, "structure_is_by_analogy": true}, {"formula": "TiS2", "space_group": "P-3m1", "share_of_atoms": 0.333, "formation_energy_eV_per_atom": -1.515, "structure_is_from": "the Materials Project"}], "energy_above_that_mixture_meV_per_atom": 6}, "notes_on_the_results": {"notes": ["Through its 6 S, Ti shares edges with 4 Ti and 2 Ta. Through its 6 S, Ta shares edges with 4 Ti and 2 Ta.", "The strongest bonds, judged by their lengths, form layers, and the shortest contact between those is S–S at 3.62 Å.", "The crystal lies 10 meV per atom above another structure of this formula, one built by analogy with a form of HfTi₂S₆, in space group P-31m. That structure has a formation energy of −1.421 eV per atom and 19.3 Å³ per atom, and is listed with 9 atoms in its primitive cell. On its own mesh of k-points, that structure's gap is zero in r²SCAN+rVV10.", "No lower state came from starting with parallel or opposed spins."]}, "run_times": {"relaxation_and_ground_state": ["The learned potential PET-MAD, first guess at the structure, which DFT may not use (9 atoms): 14 s on 4 vCPUs (AMD EPYC).", "r²SCAN+rVV10 single point, 2 runs (9 atoms): 8 s (192 k-points, light settings) and 9 s (60 k-points, spin-polarised) on 4 vCPUs (AMD EPYC).", "r²SCAN+rVV10 single point, 8 runs (spin-polarised, light settings): from 5 s (9 atoms, 192 k-points) to 19 s (18 atoms, 96 k-points) on 16 vCPUs, summing to 78 s.", "r²SCAN+rVV10 relaxation, 2 runs (9 atoms): 7 s (225 k-points, 8 steps) and 10 s (525 k-points, 5 steps) on 16 vCPUs (AMD EPYC).", "r²SCAN+rVV10 single point with band energies (9 atoms, 288 k-points, bands at 386 k-points): 13 s on 16 vCPUs (Intel Xeon).", "r²SCAN+rVV10 single point with density of states (9 atoms, 108 k-points, 864-point k-mesh for the density of states): 6 s on 16 vCPUs (Intel Xeon).", "r²SCAN+rVV10+SOC single point with density of states (9 atoms, 108 k-points, 864-point k-mesh for the density of states): 40 s on 16 vCPUs (Intel Xeon).", "Together these used 43 vCPU-minutes."]}}